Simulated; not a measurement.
{"formula": "La2Ni4Ga3Ge", "space_group": "P-4m2", "property": "plasma frequency and Fermi velocity", "method": {"name": "r²SCAN", "program": "The DFT code and BoltzTraP2 26.3.1", "known_error": "In our tests on 28 metals, its plasma frequencies missed the measured ones by 13% in the median and were mostly too high, most of all in the magnets Fe and FeSn, at 1.7 and 2.6 times the measured."}, "notes": ["BoltzTraP2 interpolated the bands from 765 irreducible k-points. The sums over the Fermi surface are at 300 K, without spin–orbit coupling. The plasma frequency is Drude's, unscreened. All electrons are taken to have one mean free path λ, which isn't calculated. Correlations that make electrons heavier are left out."], "structure": {"cell": {"a": 4.237, "c": 9.625}, "sites": [["La", "2g", 0, 0.5, 0.2482], ["Ni", "1a", 0, 0, 0], ["Ni", "1b", 0.5, 0.5, 0], ["Ni", "2g", 0, 0.5, 0.6256], ["Ga", "1c", 0.5, 0.5, 0.5], ["Ga", "2g", 0, 0.5, 0.8808], ["Ge", "1d", 0, 0, 0.5]], "relaxed_in": "r²SCAN", "starting_structure": "a calculated one from the Alexandria database"}, "values": {"plasma_frequency_eV": 3.87, "rms_fermi_velocity_1e5_m_per_s": 3.86, "resistivity_times_mean_free_path_1e-16_ohm_m2": 13.4, "lowest_plasma_frequency_eV": 2.73, "highest_plasma_frequency_eV": 4.32, "resistivity_times_mean_free_path_along_best_axis_1e-16_ohm_m2": 10.7, "resistivity_times_mean_free_path_along_worst_axis_1e-16_ohm_m2": 28.0}, "ground_state": {"method": "r²SCAN", "program": "dft", "energy_above_hull_meV_per_atom": 24, "magnetic_order": "none"}, "notes_on_the_results": {"notes": ["The plasma frequency is 4.32 eV in the ab plane and 2.73 along c, with a root mean square of 3.87. On their own k-mesh, these sums have 0.66 states per eV and atom at the Fermi level.", "The resistivity times λ is 10.7 × 10⁻¹⁶ Ω m² in the ab plane and 28.0 along c, with a harmonic mean of 13.4."]}, "run_times": {"this_property": ["r²SCAN single point with band energies (10 atoms, 256 k-points, bands at 56 k-points): 27 s on 4 vCPUs (AMD EPYC).", "r²SCAN single point with band energies, 6 runs (10 atoms, 256 k-points): from 13 s (bands at 126 k-points) to 38 s (bands at 765 k-points) on 16 vCPUs, summing to 2.8 min.", "BoltzTraP2, band interpolation and Boltzmann transport, 4 runs (10 atoms, 8 bands): from 3 s (56 irreducible k-points) to 7 s (765 irreducible k-points) on 4 vCPUs, summing to 19 s.", "Together these used 48 vCPU-minutes."]}}